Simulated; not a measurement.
{"formula": "Tc", "space_group": "P6_3/mmc", "property": "sound speeds, the Debye temperature, and rough estimates of the thermal conductivity", "method": {"name": "Christoffel's equation for sound, starting from the crystal as relaxed in optB86b-vdW", "program": "VASP 6.6.1", "run_in": "optB86b-vdW", "by_quantity": ["Debye temperature, longitudinal speed of sound, transverse speed of sound: optB86b-vdW, from the elastic constants"], "in_general": "The elastic constants, from strained cells in the ground state's own method, give the speeds and the Debye temperature. Cahill's model gives the conductivity of a glass, and Slack's formula a rough one for the crystal, with no scattering calculated and the anharmonicity guessed from Poisson's ratio. In our test on 51 measured crystals, with r²SCAN's elastic constants, Slack's was typically off by a factor of 2.6, either way. The ground state's own program gives the stresses. Our own scripts fit the elastic constants to them, and apply the published formulas."}, "structure": {"cell": {"a": 2.739, "c": 4.381}, "sites": [["Tc", "2c", "1/3", "2/3", 0.25]], "relaxed_in": "optB86b-vdW", "starting_structure": "a measured one from the Crystallography Open Database"}, "values": {"longitudinal_sound_speed_of_a_polycrystal_in_km/s": 6.65, "shear_sound_speed_of_a_polycrystal_in_km/s": 3.55, "Debye_mean_of_the_sound_speeds_in_km/s": 3.95, "highest_sound_speed_in_any_direction_in_km/s": 7.07, "lowest_sound_speed_in_any_direction_in_km/s": 3.4, "acoustic_impedance_of_a_polycrystal_in_MRayl": 75.9, "Debye_temperature_from_the_elastic_constants_in_K": 486, "least_lattice_thermal_conductivity_at_300_K_by_Cahill's_model_in_W/(m_K)": 1.09, "lattice_thermal_conductivity_at_300_K_by_Slack's_formula_in_W/(m_K)": null}, "notes_on_the_results": {"notes": ["Sound, from the elastic constants by VASP's optB86b-vdW: in a polycrystal 6.65 km/s lengthwise and 3.55 in shear, from a bulk modulus of 313 GPa, a shear modulus of 144 GPa and a density of 11.42 g/cm³. Its acoustic impedance is 75.9 MRayl.", "The three waves' speeds in km/s are 6.68, 3.45 and 3.40 along a; 7.07, 3.40 and 3.40 along c. Over all directions they range from 3.40 to 7.07.", "Debye temperature: 486 K, from a mean speed of 3.95 km/s, which is over the single crystal's directions and weights the slowest waves most.", "Cahill's model gives 1.09 W/(m K) at 300 K for the conductivity that its lattice would have as a glass, which is roughly the least that it could have.", "In optB86b-vdW it is a metal, whose electrons carry and scatter heat, so Slack's estimate is left out."]}, "run_times": {"this_calculation": ["The learned potential PET-OMat, finite-difference Hessian to precondition DFT's relaxation, 4 runs (2 atoms): 1 to 10 s each on 4 vCPUs (AMD EPYC), summing to 22 s.", "VASP, optB86b-vdW relaxation in a fixed cell for the elastic constants, 4 runs (2 atoms, 17,100 k-points): from 40 s (1 step) to 54 min (9 steps) on 16 vCPUs (AMD EPYC), summing to 84 min.", "Together these used 22 vCPU-hours."]}}